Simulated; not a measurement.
{"step": "Zn(C2H5)* → Zn* + C2H5*", "face": "Mo(110)", "about": "Part of a network of reactions for the thermal atomic layer deposition of Mo on itself. The slab was cut from the crystal at rev-vdW-DF2's lattice (a = 3.149 Å), and is 6.7 Å thick, with its lowest 50% of atoms held. In rev-vdW-DF2's tests of this slab with Cl, CO and an adatom, a finer k-mesh than the energies' moved an energy of adsorption by up to 0.03 eV (1.5%), a wider cell (where the site was the same) by 0.02 eV (0.8%), and more held layers by 0.02 eV (0.9%), where the percentages are of those energies' mean size. ", "method": "Plane-wave PAW DFT in our DFT code. rev-vdW-DF2 made the structures and vibrations, from starts that learned potentials proposed, and r²SCAN+rVV10, optB88-vdW and RPBE are single points on those structures. optB88-vdW is close kin to rev-vdW-DF2, so their agreement shows little, and RPBE has no dispersion, so it binds large fragments too weakly. A star marks what is adsorbed. Each fragment is alone in its cell on a clean face, where a film that grows is crowded and rough. Energies are electronic, with no zero-point energy unless they say so. The slab is Mo64, with its lowest 32 atoms held, in a cell of 1.12 nm² by 25 Å, with a dipole correction. Its k-mesh is 2×2 shifted for structures and 3×3 for energies, which are extrapolated from a Gaussian smearing of 0.2 eV. Each energy had a search for lower electronic states. rev-vdW-DF2's also tested for a magnet, and the other methods have spin only where it found one. Wavenumbers are with the slab held still, so by the reduced mass the stretch of a bond to one of its atoms is too low, by up to about half where that atom is much the lighter. Reactants and products are each at their lowest found, and apart, from runs that aren't among those timed here. Atoms count as bonded within 1.22 times the sum of their covalent radii plus 0.1 Å, and hollows of different stacking aren't told apart.", "search": "The learned potential PET-MAD began 18 scans and 40 guesses with the bonds half made, and refined the lowest, which it also tried at 24 other places. Another learned potential climbed from 32 copies of the lowest tops. DFT tried 2 of the lowest paths, and a lower one may exist. Moves between sites and conformers are taken to be faster than the step. One calculator jumped between all these structures, which is the likely cause of any warning on its trajectory's energy.", "known_errors": ["Against 15 barriers of small molecules on Ru, Rh, Ir and NiAl, derived from measurements (three are those of functionals that match molecular beams, one of them RPBE), the mean absolute error was 0.41 eV (46% of the mean size) in rev-vdW-DF2, 0.50 (55%) in r²SCAN+rVV10, 0.35 (39%) in optB88-vdW and 0.16 (18%) in RPBE. On average rev-vdW-DF2 put the 7 from the gas 0.56 eV (77%) too low, the 5 splittings on the surface 0.29 eV (31%) too low and the 3 recombinations 0.28 eV (22%) too high. In rev-vdW-DF2, 29 differences between them of over 0.2 eV (0.87 on average) were 58% off, and 86% had the right sign. So rev-vdW-DF2 missed our pass mark (0.2 eV and 25%, with differences under 50% off and 85% right in sign). RPBE met it. Trends between faces are barely tested. No measured case had a halogen, a precursor or a large ligand, or was on Mo or a silicide.", "In all 26 whole reactions that were checked against tabulated enthalpies (of metal halides, carbonyls and RuO₄), all four methods put the way from the gaseous precursor to the film too far uphill, by a mean 1.6 to 1.9 eV a molecule (47% to 57% of the mean size). Their spread doesn't show this error, and how it's shared among the steps is unknown.", "A random 162 steps were searched again on PET-MAD alone, about three times as hard and from another seed. In rev-vdW-DF2 its top was over 0.1 eV lower (about 14% of a typical barrier) in 24, and that much higher in 11. Only 10 of the lower ones were converged saddles that lead to the products, and those were at most 0.5 eV lower.", "As a test of the program alone, VASP made r²SCAN+rVV10 single points on the same structures for 1099 steps of smaller fragments without spin. Its barriers differed from our DFT code's by a mean 0.004 eV (0.6% of their mean size), and by at most 0.03."], "outcome": "The top is a saddle that was converged on DFT's forces, with a negative curvature along its mode. DFT relaxations from its two sides gave the structures before and after it. Those could stop at 0.05 eV/Å, so either may be a shelf and no true minimum.", "top_above_the_reactants_eV": {"rev-vdW-DF2": 0.2, "r²SCAN+rVV10": 0.13, "optB88-vdW": 0.25, "RPBE": 0.66, "range": "0.53 eV, 171% of their mean size (0.12 eV without RPBE)"}, "reaction_energy_eV": {"rev-vdW-DF2": -0.79, "r²SCAN+rVV10": -0.82, "optB88-vdW": -0.66, "RPBE": -0.22, "range": "0.60 eV, 96% of their mean size (0.16 eV without RPBE)", "signs": "agree"}, "rates": {"about": "By transition-state theory, at kT/h over the highest in free energy of the top and the two sides, with no tunnelling, diffusion or count of equivalent paths. Where two fragments meet, a constant is per site, and is to be multiplied by both coverages. The adsorbate's atoms vibrate harmonically on a rigid slab, with imaginary modes and those under 50 cm⁻¹ raised to that, which understates the entropy of what is loosely bound.", "°C": [200, 300, 400], "forward": {"rev-vdW-DF2_zero_point_change_to_the_top_eV": -0.07, "rev-vdW-DF2_prefactor_over_the_top_at_300_°C_per_s": "3.7e+11", "log10_rate_constant_per_s": {"rev-vdW-DF2": [10.1, 10.4, 10.6], "r²SCAN+rVV10": [10.8, 11.0, 11.1], "optB88-vdW": [9.6, 9.9, 10.2], "RPBE": [5.2, 6.4, 7.1], "range": [5.6, 4.6, 4.0], "range_without_RPBE": [1.2, 1.1, 0.9]}}, "backward": {"rev-vdW-DF2_zero_point_change_to_the_top_eV": -0.01, "rev-vdW-DF2_prefactor_over_the_top_at_300_°C_per_s": "1.6e+13", "log10_rate_constant_per_s": {"rev-vdW-DF2": [2.7, 4.6, 5.9], "r²SCAN+rVV10": [3.1, 4.9, 6.2], "optB88-vdW": [3.5, 5.3, 6.5], "RPBE": [3.9, 5.6, 6.7], "range": [1.2, 1.0, 0.8], "range_without_RPBE": [0.8, 0.7, 0.6]}}}, "in_rev-vdW-DF2": {"apart": {"Zn(C2H5)*": "Zn to 3 Mo", "Zn*": "Zn to 4 Mo", "C2H5*": "C to 3 Mo; H to 1 Mo (×3); C to 1 Mo"}, "along_the_path": {"before": {"eV_against_the_top_on_the_structures_mesh": -0.05, "parting_Zn1–C2_Å": 2.18, "bonded": "Zn to 4 Mo; C to 1 Mo"}, "top": {"eV_against_the_top_on_the_structures_mesh": 0.0, "parting_Zn1–C2_Å": 2.28, "bonded": "Zn to 4 Mo; C to 1 Mo"}, "after": {"eV_against_the_top_on_the_structures_mesh": -0.84, "parting_Zn1–C2_Å": 3.63, "bonded": "Zn to 3 Mo; C to 3 Mo; H to 1 Mo (×3); C to 1 Mo"}}, "at_the_top": {"bonds_to_the_slab_Å": {"Zn1–Mo(s)": [2.53, 2.59, 2.95, 3.01], "C2–Mo(s)": [2.4]}, "own_bonds_Å": {"Zn1–C2": 2.28, "C2–H3": 1.12, "C2–H4": 1.12, "C2–C5": 1.53, "C5–H6": 1.1, "C5–H7": 1.12, "C5–H8": 1.1}, "bader_charge_e": -0.4, "bader_charges_e": {"Zn1": 0.06, "C2": -0.36, "H3": -0.03, "H4": -0.04, "C5": 0.01, "H6": 0.0, "H7": -0.05, "H8": 0.01}, "work_function_eV": {"clean": 4.84, "with_it": 4.37}, "d_band_centre_of_the_bonded_atoms_when_clean_eV": -0.21, "largest_move_of_a_slab_atom_Å": 0.1, "wavenumbers_cm-1": "74i 48 70 113 143 173 204 223 336 451 836 917 966 1144 1164 1334 1336 1399 1427 2702 2719 2742 2919 2988", "structure_Å": "Zn1 0.00 0.00 1.99; C2 -1.12 -1.94 2.39; H3 -0.85 -3.02 2.30; H4 -0.40 -1.66 3.20; C5 -2.53 -1.79 2.97; H6 -2.78 -0.74 3.15; H7 -3.31 -2.19 2.27; H8 -2.68 -2.36 3.91; Mo(s) -1.07 -1.36 0.07; Mo(s) -1.91 1.26 0.03; Mo(s) 1.75 -1.30 0.01; Mo(s) 0.84 1.32 0.00"}}, "run_times": ["a search for a fragment's poses with the learned potential PET-MAD (72 atoms): 398 s on 16 vCPUs (AMD EPYC).", "a search for a step's saddles with the learned potential PET-MAD (72 atoms): 1,090 s on 16 vCPUs (AMD EPYC).", "rev-vdW-DF2 search for a saddle and its ends in our DFT code, with the learned potential PET-MAD choosing the steps, 2 runs (72 atoms): 714 to 759 s each on 16 vCPUs (AMD EPYC).", "rev-vdW-DF2 relaxation of a slab in our DFT code (64 atoms): 29 s on 16 vCPUs (AMD EPYC).", "rev-vdW-DF2 single point on a slab in our DFT code, with a search for lower electronic states, 3 runs (64 to 72 atoms): 20 to 462 s each on 16 vCPUs (AMD EPYC).", "r²SCAN+rVV10 single point on a slab in our DFT code, with a search for lower electronic states, 2 runs (64 to 72 atoms): 166 to 222 s each on 16 vCPUs (AMD EPYC).", "optB88-vdW single point on a slab in our DFT code, with a search for lower electronic states, 2 runs (64 to 72 atoms): 41 to 89 s each on 16 vCPUs (AMD EPYC).", "RPBE single point on a slab in our DFT code, with a search for lower electronic states, 2 runs (64 to 72 atoms): 45 to 59 s each on 16 vCPUs (AMD EPYC).", "searches for saddles and their ends with a learned potential, and not DFT (72 atoms): 19 s on one shared H100.", "rev-vdW-DF2 force constants of an adsorbate by finite differences in our DFT code, 2 runs (72 atoms): 496 to 575 s each on 16 vCPUs (AMD EPYC)."]}